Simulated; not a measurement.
{"formula": "Mg2Ga6Al", "space_group": "Amm2", "property": "optical response and colour of a metal", "method": {"name": "r²SCAN", "program": "dft", "known_error": "In our tests on 21 metals, its reflectance near 633 nm missed the measured one by 4 percentage points in the median, but by 19 to 28 in copper, TiN and AuAl₂, and in an earlier test by 38 in VN."}, "notes": ["The spectrum is that of independent particles, without local fields or spin–orbit coupling. The free electrons' damping isn't calculated, but taken as 0.1 eV. The transitions between bands are smeared by 0.1 eV, and their lifetimes, which would smooth peaks and dips, are left out.", "A reflectance is a flat surface's at normal incidence, and the colour is that of its mirror reflection in daylight. They and ε are means over polarisations. The film is free-standing and has that mean ε, and the sunlight is AM1.5G. The sphere is far smaller than the wavelength, and a value for a range is a mean over photon energy.", "The lowest plasmon is taken as the first energy at which ε₁ rises through zero with an ε₂ under 2, or under 5 if that zero is sharp. The strongest peak of energy loss can lie far higher. Over 8 eV ε₁ often grazes zero, so the plasmon can be many eV wide, and another zero could have counted. Its energy hasn't been tested against measurement."], "structure": {"cell": {"a": 3.098, "b": 13.974, "c": 7.572}, "sites": [["Mg", "4d", 0, 0.1539, 0], ["Ga", "2a", 0, 0, 0.4214], ["Ga", "2b", 0.5, 0, 0.1396], ["Ga", "4d", 0, 0.1495, 0.63], ["Ga", "4e", 0.5, 0.1967, 0.3187], ["Al", "2b", 0.5, 0, 0.7763]], "relaxed_in": "r²SCAN", "starting_structure": "a calculated one from the Alexandria database"}, "values": {"unscreened_plasma_energy_of_free_electrons_eV": 7.09, "least_unscreened_plasma_energy_over_polarisations_eV": 6.59, "polarisation_of_plasmon_and_onset": "along c", "lowest_plasmon_eV": 13.61, "interband_onset_eV": null, "reflectance_percent": {"450 nm": 89, "550 nm": 89, "633 nm": 88, "650 nm": 88}, "permittivity_at_633_nm": {"ε1": -51, "ε2": 26}, "interband_ε2": {"0.5 eV": 293, "0.75 eV": 183, "1 eV": 113, "1.25 eV": 85, "1.5 eV": 53, "2 eV": 24, "3 eV": 7.1, "5 eV": 1.5}, "plasmonic_quality_−ε1/ε2_at_633_nm": 1.9, "colour_CIELAB": {"L*": 96, "a*": 0, "b*": 0, "C*": 0}, "sunlight_absorbed_by_an_opaque_piece_percent": 12, "daylight_through_a_10_nm_film_percent": 9, "width_of_hyperbolic_range_eV": 0.0, "absorption_of_a_small_sphere_in_water_um2_per_um3": {"400 to 700 nm": 3.3, "700 to 1350 nm": 0.94}, "mean_interband_ε2_from_800_to_2500_nm": 136}, "ground_state": {"method": "r²SCAN", "program": "dft", "energy_above_hull_meV_per_atom": 145, "magnetic_order": "none"}, "notes_on_the_results": {"notes": ["The free electrons' plasma energy is 7.09 eV (7.3 along a, 6.6 along b and 7.4 along c). The plasmon is given for light polarised along c, where the crystal conducts best. With the transitions between bands, the lowest plasmon lies at 13.61 eV, where that polarisation's ε₁ rises through zero and ε₂, with the free electrons' part, is 0.07.", "For light polarised along c, the ε₂ of the transitions between bands is already over 1 at 0.3 eV, the lowest energy that is looked at, so no onset is given. A clear window, in which it stays under 1 just above the plasmon, is looked for only where the plasmon lies under 5 eV.", "The absorption of a small sphere of it in water has no strong, clear peak between 0.5 and 5 eV, but rises to 38 μm² per μm³ by 5 eV. The sphere's plasmon needs ε₁ near −3.5 and a small ε₂."]}, "run_times": {"this_property": ["r²SCAN single point with independent-particle optics (9 atoms, 336 k-points, 84-point k-mesh for the optics, 102 bands, k·p interpolation between the k-points): 87 s on 4 vCPUs (AMD EPYC)."]}}